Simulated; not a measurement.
{"material": "amorphous Ge₂₂Sb₁₄Sn₅Se₅₉", "nominal_atomic_percent": {"Ge": 22.0, "Sb": 14.0, "Se": 59.0, "Sn": 5.0}, "how_its_cells_were_made": "A learned potential (a NEP) cooled 6 melts of about 100 atoms (starting temperature 1200 K) at 0.7 K/ps, under 0.3 GPa, and another, PET-MAD, annealed them. VASP, in r²SCAN+rVV10 without spin, then relaxed each glass's atoms and volume at 0 K. The melts were cooled under a load, which was chosen to bring six trial glasses near their measured densities. So fast a quench leaves more disorder than a real glass has, and the composition may really crystallise or unmix.", "cells": 6, "density": {"method": "The volume that VASP's r²SCAN+rVV10 gave after the learned potential's quench.", "known_error": "It was about 4% under the measured density in 32 chalcogenide glasses and films.", "g_per_cm3": 4.79}, "thermal_conductivity": {"method": "Calculated by the harmonic theory of Allen and Feldman, in r²SCAN+rVV10 without spin, by our plane-wave PAW DFT code. That relaxed each cell's atoms again at its volume, to 0.003 eV/Å, and found its force constants by perturbation theory, at 300 eV and Γ. They were interpolated to 4×4×4 wavevectors, with the long-ranged forces of the Born charges. A mode's diffusivity sums its couplings to the others by the heat flux, and we gave that sum's delta function a Gaussian's standard deviation of 0.36 to 0.38 meV, which is four spacings of the lower half of the modes. The modes have Bose–Einstein statistics, and the structure is frozen at every temperature. Anharmonicity, the long free paths of sound waves, any electrons' heat and a film's interfaces are left out.", "known_error": "It usually reads low, and it failed its check on changes. For about 35 chalcogenide glasses and films at room temperature, it gave a median of about 0.75 of the measured value, and 0.6 to 1.15 for eight in ten. Most bulk selenides read about 0.7, as did Ge₂Sb₂Te₅, the best-measured film, while one laboratory's films and two Te-rich glasses mostly read high. It followed the changes among bulk Ge–Ga–Se glasses, but among like tellurides it did worse than assuming none. Other temperatures are unchecked, and many such glasses soften or crystallise below 600 K.", "numerical_tests": "In tests on about ten chalcogenide cells, another k-point moved the value at 300 K by up to 4%, and the recommended 500 eV by about 1% at most. Leaving out the Born charges' forces lowered it by 2 to 6%. VASP's force constants, with our own sum, gave 7% more in one cell. Twice the atoms moved GeSe₂'s by −1 ± 3%.", "cautions": ["Some of these results are doubtful; see the notes after them."], "at_300_k_w_per_m_k": 0.157, "its_standard_error_over_the_cells": 0.004, "by_cell_at_300_k_w_per_m_k": {"1": 0.173, "2": 0.148, "3": 0.151, "4": 0.162, "5": 0.156, "6": 0.153}, "thermal_diffusivity_at_300_k_mm2_per_s": 0.118, "by_temperature_w_per_m_k": {"100 K": 0.142, "150 K": 0.151, "200 K": 0.154, "250 K": 0.156, "300 K": 0.157, "400 K": 0.158, "500 K": 0.159, "600 K": 0.159}, "notes_on_the_results": {"cautions": ["In cell 1, some interpolated modes away from Γ are imaginary, and are left out."]}}, "minimum_thermal_conductivity": {"method": "Cahill and Pohl's formula, for comparison, with the speeds of sound from Voigt's averages of VASP's r²SCAN+rVV10 elastic constants. For those a learned potential proposed how the ions follow a strain.", "known_error": "It reads high. For about 35 chalcogenides, the value at 300 K was a median 1.3 times the measured one, and 1.1 to 2.1 for eight in ten. Such cells' Young's moduli average about 14% under the measured ones, so the speeds are probably a little low.", "longitudinal_and_transverse_speeds_km_per_s": [2.35, 1.25], "at_300_k_w_per_m_k": 0.28, "at_high_temperature_w_per_m_k": 0.28}, "thermodynamics": {"method": "Our harmonic sums over the same r²SCAN+rVV10 modes of our DFT code, at constant volume.", "known_error": "They weren't checked against measurements. They leave out anharmonicity, expansion, the glass transition and the configurational entropy.", "heat_capacity_j_per_g_k": {"100 K": 0.21, "150 K": 0.247, "200 K": 0.264, "250 K": 0.273, "300 K": 0.278, "400 K": 0.284, "500 K": 0.287, "600 K": 0.288}, "vibrational_entropy_at_300_k_j_per_k_and_mole_of_atoms": 42.3, "zero_point_energy_mev_per_atom": 25.0}, "vibrations": {"method": "Our sums over the same harmonic r²SCAN+rVV10 modes and Allen–Feldman diffusivities of our DFT code, with the cells pooled. A participation ratio is 1 where all atoms share a mode's energy equally.", "known_error": "They weren't checked against measurements. In four cells of various glasses, VASP's wavenumbers agreed within about 5 cm⁻¹ (root mean square). So small a cell describes the lowest band poorly, and overstates a localised mode's participation ratio.", "columns": ["per cent of the modes", "their mean diffusivity in mm²/s", "per cent of the conductivity at 300 K", "their mean participation ratio at Γ", "per cent of the infrared intensity at Γ, by the Born charges of every cell"], "by_wavenumber_per_cm": {"0 to 20": [2.5, 0.487, 10.9, 0.36, 0.3], "20 to 40": [8.3, 0.296, 21.9, 0.46, 1.4], "40 to 60": [10.7, 0.211, 19.9, 0.46, 2.8], "60 to 80": [11.5, 0.159, 16.1, 0.46, 4.7], "80 to 100": [11.3, 0.121, 11.9, 0.43, 6.7], "100 to 120": [8.2, 0.083, 5.9, 0.35, 5.8], "120 to 140": [5.6, 0.058, 2.8, 0.25, 5.6], "140 to 160": [4.5, 0.037, 1.4, 0.13, 8.6], "160 to 180": [5.3, 0.045, 2.0, 0.14, 12.3], "180 to 200": [8.0, 0.045, 3.0, 0.2, 12.4], "200 to 220": [6.5, 0.031, 1.7, 0.15, 7.3], "220 to 240": [3.4, 0.017, 0.5, 0.08, 5.7], "240 to 260": [3.0, 0.025, 0.6, 0.09, 7.0], "260 to 280": [4.2, 0.02, 0.7, 0.08, 7.5], "280 to 300": [4.6, 0.017, 0.6, 0.08, 7.3], "300 to 320": [2.3, 0.014, 0.2, 0.06, 4.3], "320 to 340": [0.2, 0.002, 0.0, 0.03, 0.3]}}, "dielectric_response": {"method": "Perturbation theory in r²SCAN+rVV10 by our DFT code, on one shifted k-point, with the ions' part from the harmonic modes at Γ. One soft mode can dominate that part in a cell, so these are medians over every cell.", "known_error": "These weren't checked against measurements, and defect levels in a quenched cell's gap can inflate them. In 99 chalcogenide cells the electronic constant was a median 6% above that of a method in VASP, and the static one 9%. In cells 1, 2 and 3, the program warned that the k-points may be too few for this response.", "electronic_dielectric_constant": 8.95, "static_dielectric_constant": 18.3, "mean_born_charges_e": {"Ge": 2.38, "Sb": 2.59, "Se": -1.76, "Sn": 2.92}}, "run_times": ["r²SCAN+rVV10 relaxation, perturbation theory with a field and Allen–Feldman sums in our DFT code, 6 runs (100 atoms): 924 to 1,242 s each on 16 vCPUs (AMD EPYC)."]}